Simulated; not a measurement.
{"formula": "RbZn2InCl6", "space_group": "C2/c", "property": "Bader charges", "method": {"name": "r²SCAN+rVV10, with Bader's analysis of the density", "program": "our DFT code", "known_error": "In our tests on over 100 crystals, our DFT code's and VASP's mean charges of an element differed by 0.01 e in the median, and by about 0.3 e at most, in perchlorates, where our DFT code's match a calculation with all the electrons."}, "notes": ["Sites are numbered by element in the order of the structure's list, and are given only where an element's atoms differ by 0.05 e or more.", "A Bader charge is not an oxidation state: in a salt it's usually smaller, and in an alloy it also counts how the atoms share the space.", "Our own script averages the atoms' charges, and gives any maximum of the density on a bond between two like atoms of a non-metal or metalloid to those atoms.", "The remaining notes are on the crystal's structure and ground state.", "The gap of a halide in r²SCAN+rVV10 is typically 25 to 35% too narrow, by our tests."], "caution": "The crystal's structure or ground state is in some doubt; see the notes after the results.", "structure": {"cell": {"a": 7.306, "b": 17.742, "c": 8.752, "beta": 81.09}, "sites": [["Rb", "4e", 0, 0.0872, 0.25], ["Zn", "8f", 0.1519, 0.3282, 0.4642], ["In", "4e", 0, 0.4885, 0.25], ["Cl", "8f", 0.138, 0.3643, 0.0513], ["Cl", "8f", 0.1794, 0.065, 0.5726], ["Cl", "8f", 0.2338, 0.273, 0.6858]], "relaxed_in": "r²SCAN+rVV10", "starting_structure": "a calculated one from the Alexandria database"}, "values": {"mean_charges_e": {"Rb": 0.87, "Zn": 1.17, "In": 0.76, "Cl": -0.66}, "charges_of_unlike_sites_e": {"Cl1": -0.66, "Cl2": -0.7, "Cl3": -0.63}, "mean_basin_volumes_Å3": {"Rb": 27.1, "Zn": 12.4, "In": 31.6, "Cl": 32.0}}, "ground_state": {"method": "r²SCAN+rVV10", "program": "our DFT code", "energy_above_hull_meV_per_atom": 33, "magnetic_order": "none"}, "notes_on_the_results": {"notes": ["The remaining notes are on the crystal's structure and ground state.", "The crystal's relaxation moved far from the starting structure."]}, "run_times": {"this_property": ["Our DFT code, r²SCAN+rVV10 single point with Bader charges (20 atoms, 81 k-points): 19 s on 16 vCPUs (Intel Xeon)."]}}